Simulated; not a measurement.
{"formula": "VO2F", "space_group": "Cc", "property": "electric field gradients and quadrupole couplings", "method": {"name": "r²SCAN", "program": "dft", "known_error": "In our tests on 74 crystals, 83 quadrupole couplings of various elements lay typically 10% from the measured ones, and within 25% four times in five, though small ones can be far off."}, "notes": ["The gradients are for atoms at rest. Vzz is the tensor's principal value of largest size. A coupling is the size of eQVzz/h, for the isotope's tabulated quadrupole moment Q (Stone, IAEA, INDC(NDS)-0833, 2021). A site's number counts its element's sites in the structure's order.", "The remaining notes are on the crystal's structure and ground state.", "In our tests on thirteen oxides of pentavalent V, the gap in r²SCAN was from 13% narrower than the measured one to 30% wider, and more often wider."], "caution": "Some of these results are doubtful; see the notes after them.", "structure": {"cell": {"a": 9.331, "b": 5.043, "c": 12.447, "beta": 90.13}, "sites": [["V", "4a", 0, 0.0081, 0], ["V", "4a", 0.1642, 0.4664, 0.1645], ["V", "4a", 0.3308, 0.0424, 0.8391], ["O", "4a", 0.0285, 0.4081, 0.2387], ["O", "4a", 0.1291, 0.2969, 0.0522], ["O", "4a", 0.2018, 0.0687, 0.4131], ["O", "4a", 0.2615, 0.2919, 0.7718], ["O", "4a", 0.3683, 0.4076, 0.5743], ["O", "4a", 0.437, 0.2289, 0.9377], ["F", "4a", 0.1006, 0.1976, 0.6091], ["F", "4a", 0.2961, 0.2125, 0.2195], ["F", "4a", 0.4641, 0.2763, 0.3829]], "relaxed_in": "r²SCAN", "starting_structure": "a calculated one from the Materials Project"}, "values": {"sites": {"V1": {"Vzz_1e21_V_per_m2": 7.58, "asymmetry": 0.62, "Vzz_axis": "at 88° to its shortest bond (to O)", "isotope": "51V", "quadrupole_coupling_size_MHz": 9.53, "highest_NQR_line_MHz": 1.96}, "V2": {"Vzz_1e21_V_per_m2": 7.77, "asymmetry": 0.99, "isotope": "51V", "quadrupole_coupling_size_MHz": 9.76, "highest_NQR_line_MHz": 1.87}, "V3": {"Vzz_1e21_V_per_m2": -6.22, "asymmetry": 0.76, "Vzz_axis": "at 35° to its shortest bond (to O)", "isotope": "51V", "quadrupole_coupling_size_MHz": 7.82, "highest_NQR_line_MHz": 1.57}, "O1": {"Vzz_1e21_V_per_m2": -3.48, "asymmetry": 0.81, "isotope": "17O", "quadrupole_coupling_size_MHz": 2.15, "highest_NQR_line_MHz": 0.587}, "O2": {"Vzz_1e21_V_per_m2": -5.78, "asymmetry": 0.35, "isotope": "17O", "quadrupole_coupling_size_MHz": 3.58, "highest_NQR_line_MHz": 1.05}, "O3": {"Vzz_1e21_V_per_m2": -3.34, "asymmetry": 0.69, "isotope": "17O", "quadrupole_coupling_size_MHz": 2.07, "highest_NQR_line_MHz": 0.576}, "O4": {"Vzz_1e21_V_per_m2": -4.75, "asymmetry": 0.14, "isotope": "17O", "quadrupole_coupling_size_MHz": 2.94, "highest_NQR_line_MHz": 0.878}, "O5": {"Vzz_1e21_V_per_m2": 2.76, "asymmetry": 0.62, "isotope": "17O", "quadrupole_coupling_size_MHz": 1.71, "highest_NQR_line_MHz": 0.482}, "O6": {"Vzz_1e21_V_per_m2": -4.95, "asymmetry": 0.67, "isotope": "17O", "quadrupole_coupling_size_MHz": 3.07, "highest_NQR_line_MHz": 0.857}, "F1": {"Vzz_1e21_V_per_m2": 13.6, "asymmetry": 0.14}, "F2": {"Vzz_1e21_V_per_m2": 12.8, "asymmetry": 0.25}, "F3": {"Vzz_1e21_V_per_m2": 11.4, "asymmetry": 0.11}}}, "ground_state": {"method": "r²SCAN", "program": "dft", "energy_above_hull_meV_per_atom": 33, "magnetic_order": "none"}, "notes_on_the_results": {"notes": ["By Löwdin's projections, V1's d orbitals hold 3.13 electrons, and dxy + dx²−y² − (dxz + dyz)/2 − dz² is +0.28, with z along the axis of Vzz; V2's d orbitals hold 3.15 electrons, and dxy + dx²−y² − (dxz + dyz)/2 − dz² is +0.29, with z along the axis of Vzz; V3's d orbitals hold 3.19 electrons, and dxy + dx²−y² − (dxz + dyz)/2 − dz² is −0.24, with z along the axis of Vzz. These counts move charge from anions to cations, so they compare only between sites with like neighbours, and to about 0.03 electron. A positive imbalance makes Vzz more positive, but uneven p orbitals, which aren't counted, often outweigh it.", "Where the asymmetry is near 1, Vzz's sign and axis say little.", "The remaining notes are on the crystal's structure and ground state.", "The crystal's relaxation moved far from the starting structure.", "Another structure of this formula, one from the Materials Project in space group Cc too but with its atoms arranged differently, lies 29 meV per atom below the crystal."]}, "run_times": {"this_property": ["r²SCAN single point with electric field gradients (24 atoms, 128 k-points): 18 s on 16 vCPUs (Intel Xeon).", "r²SCAN single point (24 atoms, 128 k-points): 20 s on 16 vCPUs (Intel Xeon).", "Together these used 10 vCPU-minutes."]}}